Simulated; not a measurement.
{"formula": "Ba6Mg7F26", "space_group": "Immm", "property": "Raman spectrum", "method": {"name": "harmonic modes at Γ, from force constants, Born charges and Raman tensors by perturbation theory in r²SCAN, with Placzek's formula for a powder's areas at 532 nm and 300 K, off resonance", "program": "The DFT code, with our own scripts for the modes, their symmetries and their areas", "known_error": "In our tests on 40 insulators, half of 110 measured Raman lines were met within 1.4%, and nine in ten within 7%; the line of largest area was the one that is measured strongest in 8 of 10 crystals (whose spectra we took from memory), and no efficiency was set against a measured one."}, "notes": ["Strongest means of largest area. Widths aren't calculated, and a narrow line may stand taller.", "Only a few kinds of bond are examined in naming a mode's motion, so it may also stretch others.", "The remaining notes are on the crystal's structure and ground state.", "The gap of a halide in r²SCAN is typically 25 to 35% too narrow, by our tests."], "caution": "Some of these results are doubtful; see the notes after them.", "values": {"lines_allowed_by_symmetry": 57, "strongest_line_cm-1": 222, "strongest_line_percent_of_area": 14, "strongest_line_efficiency_1e-9_per_cm_per_sr": 3.5, "total_efficiency_1e-9_per_cm_per_sr": 25, "lines": [{"frequency_cm-1": 9, "symmetry": "B3g", "area_percent_of_strongest": null, "kinetic_energy_and_motion": "F 53%, Ba 37%"}, {"frequency_cm-1": 47, "symmetry": "B3g", "area_percent_of_strongest": null, "kinetic_energy_and_motion": "Ba 53%, F 47%"}, {"frequency_cm-1": 66, "symmetry": "B1g", "area_percent_of_strongest": 21, "kinetic_energy_and_motion": "F 86%"}, {"frequency_cm-1": 67, "symmetry": "B2g", "area_percent_of_strongest": "<1", "kinetic_energy_and_motion": "F 59%, Ba 40%"}, {"frequency_cm-1": 72, "symmetry": "Ag", "area_percent_of_strongest": 12, "kinetic_energy_and_motion": "Ba 90%"}, {"frequency_cm-1": 81, "symmetry": "B2g", "area_percent_of_strongest": "<1", "kinetic_energy_and_motion": "Ba 88%"}, {"frequency_cm-1": 93, "symmetry": "B1g", "area_percent_of_strongest": 20, "kinetic_energy_and_motion": "Ba 80%, F 19%"}, {"frequency_cm-1": 94, "symmetry": "B3g", "area_percent_of_strongest": 1, "kinetic_energy_and_motion": "Ba 62%, F 37%"}, {"frequency_cm-1": 96, "symmetry": "B2g", "area_percent_of_strongest": 3, "kinetic_energy_and_motion": "F 53%, Ba 43%"}, {"frequency_cm-1": 101, "symmetry": "Ag", "area_percent_of_strongest": 4, "kinetic_energy_and_motion": "Ba 97%"}, {"frequency_cm-1": 117, "symmetry": "B3g", "area_percent_of_strongest": 3, "kinetic_energy_and_motion": "Ba 77%, F 22%"}, {"frequency_cm-1": 123, "symmetry": "B1g", "area_percent_of_strongest": 2, "kinetic_energy_and_motion": "F 90%"}, {"frequency_cm-1": 126, "symmetry": "B3g", "area_percent_of_strongest": 4, "kinetic_energy_and_motion": "Ba 54%, F 44%"}, {"frequency_cm-1": 130, "symmetry": "Ag", "area_percent_of_strongest": 3, "kinetic_energy_and_motion": "Ba 94%"}, {"frequency_cm-1": 158, "symmetry": "B2g", "area_percent_of_strongest": 2, "kinetic_energy_and_motion": "F 83%"}, {"frequency_cm-1": 165, "symmetry": "B1g", "area_percent_of_strongest": 29, "kinetic_energy_and_motion": "F 97%"}, {"frequency_cm-1": 173, "symmetry": "B3g", "area_percent_of_strongest": 14, "kinetic_energy_and_motion": "F 93%"}, {"frequency_cm-1": 179, "symmetry": "B2g", "area_percent_of_strongest": 4, "kinetic_energy_and_motion": "F 70%, Mg 17%"}, {"frequency_cm-1": 186, "symmetry": "B3g", "area_percent_of_strongest": 44, "kinetic_energy_and_motion": "F 88%"}, {"frequency_cm-1": 189, "symmetry": "Ag", "area_percent_of_strongest": 14, "kinetic_energy_and_motion": "F 76%"}, {"frequency_cm-1": 197, "symmetry": "B2g", "area_percent_of_strongest": 34, "kinetic_energy_and_motion": "F 91%"}, {"frequency_cm-1": 202, "symmetry": "B1g", "area_percent_of_strongest": 3, "kinetic_energy_and_motion": "F 81%"}, {"frequency_cm-1": 209, "symmetry": "B3g", "area_percent_of_strongest": 3, "kinetic_energy_and_motion": "F 81%, Mg 18%"}, {"frequency_cm-1": 209, "symmetry": "Ag", "area_percent_of_strongest": 35, "kinetic_energy_and_motion": "F 67%, Mg 31%"}, {"frequency_cm-1": 216, "symmetry": "B2g", "area_percent_of_strongest": 49, "kinetic_energy_and_motion": "F 92%"}, {"frequency_cm-1": 217, "symmetry": "B3g", "area_percent_of_strongest": 11, "kinetic_energy_and_motion": "F 91%"}, {"frequency_cm-1": 222, "symmetry": "B1g", "area_percent_of_strongest": 100, "kinetic_energy_and_motion": "F 93%"}, {"frequency_cm-1": 236, "symmetry": "Ag", "area_percent_of_strongest": 9, "kinetic_energy_and_motion": "F 88%"}, {"frequency_cm-1": 243, "symmetry": "B3g", "area_percent_of_strongest": "<1", "kinetic_energy_and_motion": "F 95%"}, {"frequency_cm-1": 247, "symmetry": "B1g", "area_percent_of_strongest": 29, "kinetic_energy_and_motion": "F 55%, Mg 44%"}, {"frequency_cm-1": 266, "symmetry": "B2g", "area_percent_of_strongest": 3, "kinetic_energy_and_motion": "F 92%"}, {"frequency_cm-1": 270, "symmetry": "B2g", "area_percent_of_strongest": 2, "kinetic_energy_and_motion": "F 71%, Mg 29%"}, {"frequency_cm-1": 275, "symmetry": "Ag", "area_percent_of_strongest": 7, "kinetic_energy_and_motion": "F 60%, Mg 40%; stretches Mg–F"}, {"frequency_cm-1": 278, "symmetry": "Ag", "area_percent_of_strongest": 1, "kinetic_energy_and_motion": "F 89%"}, {"frequency_cm-1": 285, "symmetry": "B3g", "area_percent_of_strongest": "<1", "kinetic_energy_and_motion": "F 94%"}, {"frequency_cm-1": 292, "symmetry": "B2g", "area_percent_of_strongest": "<1", "kinetic_energy_and_motion": "F 98%"}, {"frequency_cm-1": 293, "symmetry": "B3g", "area_percent_of_strongest": 9, "kinetic_energy_and_motion": "F 81%, Mg 18%"}, {"frequency_cm-1": 304, "symmetry": "Ag", "area_percent_of_strongest": 5, "kinetic_energy_and_motion": "F 87%"}, {"frequency_cm-1": 311, "symmetry": "B2g", "area_percent_of_strongest": 30, "kinetic_energy_and_motion": "F 74%, Mg 24%"}, {"frequency_cm-1": 330, "symmetry": "B1g", "area_percent_of_strongest": 15, "kinetic_energy_and_motion": "F 100%; stretches Mg–F"}, {"frequency_cm-1": 337, "symmetry": "Ag", "area_percent_of_strongest": 5, "kinetic_energy_and_motion": "F 86%"}, {"frequency_cm-1": 338, "symmetry": "B3g", "area_percent_of_strongest": 20, "kinetic_energy_and_motion": "F 92%"}, {"frequency_cm-1": 347, "symmetry": "Ag", "area_percent_of_strongest": 4, "kinetic_energy_and_motion": "F 92%"}, {"frequency_cm-1": 351, "symmetry": "B1g", "area_percent_of_strongest": "<1", "kinetic_energy_and_motion": "F 98%; stretches Mg–F"}, {"frequency_cm-1": 379, "symmetry": "Ag", "area_percent_of_strongest": 56, "kinetic_energy_and_motion": "F 83%, Mg 16%"}, {"frequency_cm-1": 397, "symmetry": "Ag", "area_percent_of_strongest": 22, "kinetic_energy_and_motion": "F 93%; stretches Mg–F"}, {"frequency_cm-1": 407, "symmetry": "B1g", "area_percent_of_strongest": "<1", "kinetic_energy_and_motion": "Mg 86%; stretches Mg–F"}, {"frequency_cm-1": 422, "symmetry": "B2g", "area_percent_of_strongest": "<1", "kinetic_energy_and_motion": "F 67%, Mg 33%; stretches Mg–F"}, {"frequency_cm-1": 434, "symmetry": "Ag", "area_percent_of_strongest": 16, "kinetic_energy_and_motion": "F 93%; stretches Mg–F"}, {"frequency_cm-1": 464, "symmetry": "Ag", "area_percent_of_strongest": 8, "kinetic_energy_and_motion": "F 84%, Mg 15%; stretches Mg–F"}, {"frequency_cm-1": 469, "symmetry": "B2g", "area_percent_of_strongest": 16, "kinetic_energy_and_motion": "Mg 59%, F 41%; stretches Mg–F"}, {"frequency_cm-1": 472, "symmetry": "B1g", "area_percent_of_strongest": "<1", "kinetic_energy_and_motion": "F 68%, Mg 32%; stretches Mg–F"}, {"frequency_cm-1": 476, "symmetry": "Ag", "area_percent_of_strongest": "<1", "kinetic_energy_and_motion": "F 98%; stretches Mg–F"}, {"frequency_cm-1": 482, "symmetry": "B3g", "area_percent_of_strongest": 13, "kinetic_energy_and_motion": "Mg 58%, F 42%; stretches Mg–F"}, {"frequency_cm-1": 513, "symmetry": "Ag", "area_percent_of_strongest": "<1", "kinetic_energy_and_motion": "F 71%, Mg 29%; stretches Mg–F"}, {"frequency_cm-1": 520, "symmetry": "Ag", "area_percent_of_strongest": 7, "kinetic_energy_and_motion": "Mg 81%, F 19%; stretches Mg–F"}, {"frequency_cm-1": 554, "symmetry": "B3g", "area_percent_of_strongest": 9, "kinetic_energy_and_motion": "Mg 59%, F 40%; stretches Mg–F"}], "optical_modes_by_where_symmetry_allows_them": {"Raman": "18Ag + 11B1g + 13B2g + 15B3g", "infrared": "16B1u + 18B2u + 16B3u", "neither Raman nor infrared": "7Au"}, "mean_electronic_permittivity": 2.27}, "structure": {"cell": {"a": 5.834, "b": 12.132, "c": 15.038}, "sites": [["Ba", "4i", 0, 0, 0.1468], ["Ba", "8l", 0, 0.2395, 0.351], ["Mg", "2b", 0, 0.5, 0.5], ["Mg", "4f", 0.2532, 0.5, 0], ["Mg", "4g", 0, 0.2323, 0], ["Mg", "4j", 0.5, 0, 0.2789], ["F", "4i", 0, 0, 0.4113], ["F", "4j", 0.5, 0, 0.1303], ["F", "4j", 0.5, 0, 0.4108], ["F", "8l", 0, 0.2193, 0.1274], ["F", "8n", 0.2507, 0.1123, 0], ["F", "8n", 0.2562, 0.3367, 0], ["F", "16o", 0.2322, 0.3865, 0.2421]], "relaxed_in": "r²SCAN", "starting_structure": "a calculated one from the Materials Project"}, "ground_state": {"method": "r²SCAN", "program": "dft", "energy_above_hull_meV_per_atom": 1, "magnetic_order": "none"}, "notes_on_the_results": {"notes": ["Its lines under 50 cm⁻¹ aren't counted among the strongest, in the shares or in the efficiencies. They lie close to the laser's own line, and their areas go nearly as the inverse square of an unsure frequency. As calculated, and in percent of the strongest line above 50 cm⁻¹, those areas are 93 at 9 and 19 at 47 cm⁻¹.", "In the vibration at 222 cm⁻¹, with the largest move of an atom taken as 0.1 Å, the first-order changes of length include −0.02 to +0.02 Å for Mg–F (1.92 to 2.24 Å long, and changing most at 2.06) and −0.09 to +0.09 Å for Ba–F (2.60 to 3.04 Å long, and changing most at 2.67).", "For the three strongest lines above 50 cm⁻¹, the sites with at least 15% of the kinetic energy are: F7 (89%) in the B1g line at 222 cm⁻¹; F1 (53%) and F4 (18%) in the Ag line at 379 cm⁻¹; F7 (58%) and F6 (19%) in the B2g line at 216 cm⁻¹. An element's sites are numbered in the structure's order.", "The lowest frequency is too near zero to tell whether the crystal would distort, since for such a vibration a real one under 20 cm⁻¹ can't be told from an imaginary one.", "In its harmonic spectrum, by frozen waves, a mode at Γ or on the zone's boundary is too soft, beside the calculation's noise, to be sure of its frequency or that it's real."]}, "run_times": {"this_property": ["r²SCAN DFPT Γ-point phonons, permittivity and Born charges with their ground state (39 atoms, 24 k-points, further k-points of its own for the field's response): 12 min on 4 vCPUs (Intel Xeon Platinum 8488C).", "r²SCAN DFPT Raman tensors and χ⁽²⁾ with their ground state (39 atoms, 9 k-points, 32-point k-mesh for the density and further k-points of its own for the field's response): 66 s on 16 vCPUs (AMD EPYC).", "Together these used 66 vCPU-minutes."]}}